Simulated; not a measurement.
{"formula": "LaU2O6", "space_group": "P2_1", "property": "relaxed structure and formation energy", "method": {"name": "r²SCAN+U (U = 1 eV on uranium)", "program": "dft", "known_error": "On oxides and halides of Ce and uranium in our tests, it missed measured formation enthalpies by 0.04 eV per atom on average."}, "notes": ["A learned potential took the relaxation's first steps, and DFT finished it. No distortion of lower symmetry was looked for, except any that an order of spins or orbitals brings, so the crystal may be unstable against one.", "The values with spin–orbit coupling rest on a further run, with no atom moved and the spins started along c. All the others leave it out.", "The hull is built from a list of measured and predicted phases of these elements, in the same method. Most of those were relaxed by a learned potential and then loosely by DFT, which in a few left the potential's cell as it was.", "The energies of the metals with a U, and of O₂, F₂ and Cl₂, each have a shift that is fitted to measured formation enthalpies.", "A label such as U1 counts that element's sites, in the structure's order.", "The moments on uranium are the spins alone, without the orbital moment, which opposes the spin and is usually as large or larger. The real moments on uranium, and their order, may be quite different, or they may vanish.", "Uranium has no stable isotope, so this crystal is radioactive.", "Its two gaps alone don't show whether spin–orbit coupling has inverted the bands.", "The formation energy isn't corrected for spin–orbit coupling.", "In our tests on UO₂, CeO₂ and CeF₃, the gap in r²SCAN+U was about 1 to 3 eV too narrow (against the measured gaps in Chen and Kaltsoyannis, J. Phys. Chem. C 126, 11426, 2022; Lukens et al., Chemical Science, 2023; and Itoh et al., Journal of Luminescence, 2009).", "With spin–orbit coupling a gap in r²SCAN+U is usually too narrow, unless the bands are inverted, so it needn't be nearer the real one than the gap without.", "r²SCAN+U can choose the wrong magnetic order, or give one to a crystal that really has none.", "With a U, an order of the f orbitals can distort a crystal far more than it really does."], "caution": "Some of these results are doubtful; see the notes after them.", "values": {"formation_energy_eV_per_atom": -3.727, "energy_above_hull_meV_per_atom": 10, "band_gap_eV": 0.69, "gap_is_direct": true, "least_direct_gap_eV": 0.69, "density_g_per_cm3": 9.38, "volume_Å3_per_atom": 13.99, "magnetic_order": "ferromagnetic", "kind_of_order_is_decided_in_this_method": false, "net_moment_μB_per_formula_unit": 3.0, "band_gap_with_spin_orbit_eV": 0.5, "dimensions_of_bonding": 3, "is_polar": true, "nearest_neighbours_Å": {"U–O": 2.13, "La–O": 2.44}, "neighbours": {"La": "8 O at 2.44 to 2.57 Å [LaO₈ cube]", "U1": "8 O at 2.18 to 2.51 Å [UO₈ cube]", "U2": "8 O at 2.13 to 2.52 Å [UO₈ cube]", "O1 and O5": "1 U at 2.13 to 2.18 Å and 3 La at 2.44 to 2.51 Å", "O2 and O6": "4 U at 2.16 to 2.52 Å", "O3 and O4": "3 U at 2.23 to 2.51 Å and 1 La at 2.57 Å"}, "shortest_distances_of_other_pairs_Å": {"U–U": 3.76, "La–U": 3.84, "La–La": 3.91}, "lowest_mixture_of_other_formulas": [{"formula": "LaUO4", "space_group": "R-3m", "share_of_atoms": 0.667, "formation_energy_eV_per_atom": -3.758, "structure_is_from": "the Materials Project"}, {"formula": "UO2", "space_group": "Cmce", "share_of_atoms": 0.333, "formation_energy_eV_per_atom": -3.696, "structure_is_from": "our own calculations"}], "energy_above_that_mixture_meV_per_atom": 10}, "structure": {"cell": {"a": 6.749, "b": 4.007, "c": 9.313, "beta": 90.46}, "sites": [["La", "2a", 0.2491, 0, 0.4998], ["U", "2a", 0.0839, 0.5092, 0.8367], ["U", "2a", 0.414, 0.4979, 0.1636], ["O", "2a", 0.0839, 0.4941, 0.6029], ["O", "2a", 0.0866, 0.513, 0.086], ["O", "2a", 0.2641, 0.0102, 0.2244], ["O", "2a", 0.266, 0.9839, 0.7754], ["O", "2a", 0.4105, 0.5049, 0.3928], ["O", "2a", 0.4168, 0.4851, 0.9315]], "relaxed_in": "r²SCAN+U (U = 1 eV on uranium)", "before_relaxation": {"source": "a calculated one from the Alexandria database", "space_group": "P-3m1", "cell": {"a": 3.901, "c": 9.427}, "sites": [["La", "1a", 0, 0, 0], ["U", "2d", "1/3", "2/3", 0.3366], ["O", "2c", 0, 0, 0.2737], ["O", "2d", "1/3", "2/3", 0.1065], ["O", "2d", "1/3", "2/3", 0.577]]}}, "notes_on_the_results": {"notes": ["The crystal's relaxation began in space group P-3m1 with 9 atoms in the primitive cell, and didn't keep that symmetry.", "Through its 8 O, La shares edges with 6 La and 6 U. Through its 8 O, each U shares edges with 3 La and 9 U.", "The formation energy is relative to double hcp La, uranium's fitted energy and O₂'s fitted energy.", "Another structure of this formula, one from Alexandria in space group P-3m1, lies 15 meV per atom above the crystal.", "The magnetic order is undecided, since an order that lay near or below parallel spins in rougher runs has no final run on this structure.", "Occupations of the f shells' natural orbitals, out of 1 for each spin, with U = 1 eV on uranium: U2, majority 0.99, 0.27, 0.21, 0.15, 0.10, 0.09, 0.07 and minority 0.20, 0.13, 0.10, 0.09, 0.07, 0.06, 0.04; U1, majority 0.97, 0.96, 0.16, 0.10, 0.06 × 2, 0.04 and minority 0.13, 0.07, 0.06, 0.05, 0.04, 0.03 × 2. These 5f orbitals are found without spin–orbit coupling, which would mix them, so the real states are combinations of them.", "The electrons with a U may settle in several states, and this is the lowest that a search found in this cell. The orbitals with a U have less symmetry than the starting structure, and the atoms were free to follow.", "The band gap is direct, at the zone-boundary point k = (0.5, 0, 0). Both edges of the gap belong to the majority spin. The conduction bands are as low at a point near k = (0.46, 0, −0.28), to within 0.01 eV. Here k is in the reciprocal axes of the conventional cell."]}, "run_times": {"relaxation_and_ground_state": ["The learned potential PET-OMat, first guess at the structure, which DFT may not use (9 atoms): 7 s on 4 vCPUs (Intel Xeon).", "r²SCAN+U single point, 14 runs: from 49 s (9 atoms, 144 k-points, light settings) to 5.0 min (9 atoms, 72 k-points, spin-polarised) on 4 vCPUs (Intel Xeon), summing to 29 min.", "r²SCAN+U single point, 15 runs (spin-polarised, light settings): from 50 s (9 atoms, 144 k-points) to 10 min (36 atoms, 36 k-points) on 16 vCPUs, summing to 45 min.", "r²SCAN+U search for the lowest filling of the orbitals, 3 runs (spin-polarised, light settings): from 82 s (18 atoms, 12 k-points) to 12 min (9 atoms, 36 k-points) on 4 vCPUs (Intel Xeon), summing to 15 min.", "r²SCAN+U relaxation, 10 runs (spin-polarised): from 4.0 min (9 atoms, 720 k-points, 2 steps) to 41 min (18 atoms, 144 k-points, 15 steps) on 16 vCPUs, summing to 3.3 h.", "r²SCAN+U relaxation, 2 runs (spin-polarised, 12 steps): 36 min (18 atoms, 192 k-points) and 66 min (36 atoms, 84 k-points) on 32 vCPUs.", "r²SCAN+U relaxation, with its SCF unconverged, 2 runs (spin-polarised): 6.5 min (18 atoms, 192 k-points) and 12 min (36 atoms, 84 k-points) on 16 vCPUs (Intel Xeon).", "r²SCAN+U relaxation, stopped by an error (18 atoms, 144 k-points, spin-polarised, 30 steps): 73 min on 16 vCPUs (Intel Xeon).", "r²SCAN+U single point with band energies, 3 runs (18 atoms, spin-polarised): from 30 s (48 k-points, bands at 21 k-points) to 3.7 min (360 k-points, bands at 22 k-points) on 16 vCPUs, summing to 7.0 min.", "r²SCAN+U+SOC single point with band energies, 2 runs (18 atoms, 48 k-points): 2.6 min (bands at 21 k-points) and 35 min (with a search for the band edges over many further k-points) on 16 vCPUs.", "Together these used 159 vCPU-hours."]}}